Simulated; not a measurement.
{"formula": "C16H14ClNO", "space_group": "P2_1", "property": "Bader charges", "method": {"name": "r²SCAN+rVV10, with Bader's analysis of the density", "program": "our DFT code", "known_error": "In our tests on over 100 crystals, our DFT code's and VASP's mean charges of an element differed by 0.01 e in the median, and by about 0.3 e at most, in perchlorates, where our DFT code's match a calculation with all the electrons."}, "notes": ["Sites are numbered by element in the order of the structure's list, and are given only where an element's atoms differ by 0.05 e or more.", "A Bader charge is not an oxidation state: in a salt it's usually smaller, and in an alloy it also counts how the atoms share the space.", "Our own script averages the atoms' charges, and gives any maximum of the density on a bond between two like atoms of a non-metal or metalloid to those atoms.", "The remaining notes are on the crystal's structure and ground state.", "In a crystal of molecules, the gap in r²SCAN+rVV10 was typically 35 to 45% narrower than by G₀W₀ in our tests."], "structure": {"cell": {"a": 8.823, "b": 7.358, "c": 9.788, "beta": 100.88}, "sites": [["C", "2a", 0.0251, 0, 0.2781], ["C", "2a", 0.0348, 0.6902, 0.6861], ["C", "2a", 0.0359, 0.484, 0.8785], ["C", "2a", 0.0941, 0.3271, 0.3482], ["C", "2a", 0.1091, 0.4721, 0.2601], ["C", "2a", 0.1839, 0.3747, 0.9163], ["C", "2a", 0.2063, 0.3109, 0.4689], ["C", "2a", 0.2314, 0.5933, 0.2901], ["C", "2a", 0.2919, 0.6537, 0.8213], ["C", "2a", 0.3153, 0.4773, 0.8746], ["C", "2a", 0.3267, 0.4342, 0.5033], ["C", "2a", 0.3397, 0.5759, 0.4124], ["C", "2a", 0.4099, 0.7495, 0.7774], ["C", "2a", 0.4178, -0.0005, 0.151], ["C", "2a", 0.4448, 0.1717, 0.2097], ["C", "2a", 0.4627, 0.4024, 0.889], ["H", "2a", 0.0183, 0.3916, 0.664], ["H", "2a", 0.0228, 0.4878, 0.1664], ["H", "2a", 0.0507, 0.9376, 0.0634], ["H", "2a", 0.0978, 0.6811, 0.6001], ["H", "2a", 0.1508, 0.9955, 0.3029], ["H", "2a", 0.1709, 0.2416, 0.8655], ["H", "2a", 0.2084, 0.3493, 0.0284], ["H", "2a", 0.2416, 0.7006, 0.2168], ["H", "2a", 0.303, 0.9416, 0.1347], ["H", "2a", 0.3524, 0.2473, 0.2422], ["H", "2a", 0.3884, 0.8859, 0.7367], ["H", "2a", 0.4083, 0.4193, 0.6002], ["H", "2a", 0.4344, 0.6713, 0.4382], ["H", "2a", 0.4832, 0.2665, 0.9318], ["O", "2a", 0.0726, 0.6702, 0.9216], ["N", "2a", 0.1449, 0.7424, 0.813], ["Cl", "2a", 0.1975, 0.1294, 0.5821]], "relaxed_in": "r²SCAN+rVV10", "starting_structure": "a measured one from the Crystallography Open Database"}, "values": {"mean_charges_e": {"C": 0.05, "H": 0.06, "O": -0.74, "N": -0.58, "Cl": -0.27}, "charges_of_unlike_sites_e": {"C1": -0.02, "C2": 0.34, "C3": 0.44, "C4": 0.0, "C5": -0.03, "C6": 0.01, "C7": 0.01, "C8": -0.03, "C9": 0.29, "C10": -0.02, "C11": 0.0, "C12": -0.03, "C13": -0.03, "C14": -0.05, "C15": -0.04, "C16": -0.04, "H1": 0.04, "H2": 0.08, "H3": 0.06, "H4": 0.07, "H5": 0.03, "H6": 0.04, "H7": 0.04, "H8": 0.05, "H9": 0.03, "H10": 0.06, "H11": 0.07, "H12": 0.09, "H13": 0.06, "H14": 0.06}, "mean_basin_volumes_Å3": {"C": 10.0, "H": 6.4, "O": 13.2, "N": 11.2, "Cl": 29.4}}, "ground_state": {"method": "r²SCAN+rVV10", "program": "our DFT code", "energy_above_hull_meV_per_atom": 270, "magnetic_order": "none"}, "notes_on_the_results": {"notes": ["The basins leave out 2% of the cell, where the density is under 0.001 electrons per bohr³."]}, "run_times": {"this_property": ["Our DFT code, r²SCAN+rVV10 single point with Bader charges (66 atoms, 60 k-points): 34 s on 16 vCPUs (AMD EPYC)."]}}